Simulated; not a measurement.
{"formula": "GeAsSe", "space_group": "C2/m", "property": "point defect", "of": {"defect": "Se vacancy"}, "method": {"name": "DD-RSH-CAM supercell at one k-point, with the atoms held where r²SCAN+rVV10 left them after a search in PBEsol, and corrected for its size", "program": "VASP 6.6.1, with our DFT code for the band gap and the permittivities, and pydefect 0.10.1 for the correction", "known_error": "Seven anion vacancies' levels were 0.2 eV from measured ones on average."}, "notes": ["Charges from +2 to −2 were calculated, in a supercell of 48 atoms whose images lie 10.2 Å apart. There, at one mean-value k-point, away from Γ, VASP relaxed 14 defect structures with PBEsol, and then, with r²SCAN+rVV10, the best at each charge that the defect held. A relaxation stops, often at its first step in the second functional, once it is predicted to gain under 4 meV more in the first or 8 meV in the second, and that gain is counted. One that runs out of steps may have up to 50 meV left. The size correction (after Kumagai and Oba) uses a static permittivity of 8.3 to 14.9 by axis."], "caution": "The crystal's structure or ground state is in some doubt; see the notes after the results.", "structure": {"cell": {"a": 11.511, "b": 3.84, "c": 6.773, "beta": 93.78}, "sites": [["Ge", "4i", 0.0514, 0, 0.2916], ["As", "4i", 0.4003, 0, 0.9192], ["Se", "4i", 0.1454, 0, 0.6151]], "relaxed_in": "r²SCAN+rVV10", "starting_structure": "a calculated one from the Alexandria database"}, "values": {"host_band_gap_eV": 1.15, "stable_charges": [0], "transition_levels": []}, "ground_state": {"method": "r²SCAN+rVV10", "program": "our DFT code", "energy_above_hull_meV_per_atom": 59, "magnetic_order": "none"}, "notes_on_the_results": {"notes": ["VASP then ran DD-RSH-CAM on three of the defect's structures and on the perfect cell, with the atoms held. Those are the states that were stable in r²SCAN or might become so, and the hybrid hasn't tested any other charge. The valence-band top is the perfect cell's highest level, moved by r²SCAN's step from its k-point to the true top, and the gap of 1.2 eV is DD-RSH-CAM's by our DFT code. DD-RSH-CAM's share of exact exchange falls from 100% at short range to 10% at long range, which is the inverse of the crystal's electronic permittivity, and is half way between at 0.4 Å.", "The defect is neutral at every Fermi level, with no level found in the gap. No positive state was found to be stable in the gap. No negative state was found to be stable in the gap (though the crossing (0/−1) lies only 0.12 eV inside the conduction band).", "Counting from the valence-band top, the study from r²SCAN+rVV10's energies, in HSE06's gap of 1.1 eV, has (0/−1) at 0.98 eV. That puts (0/−1) 0.10 eV below HSE06's conduction-band bottom.", "At a charge of 0, its 2 nearest Ge (at first 2.38 Å away) move about 0.2 Å inwards.", "The remaining notes are on the crystal's structure and ground state.", "The crystal lies 59 meV per atom above another structure of this formula, a measured one (COD 1524563) in space group Pnna.", "At its size, the gap in r²SCAN+rVV10 is typically 20 to 40% too narrow, by our tests, and can be under half the real one."]}, "run_times": {"this_property": ["Our DFT code, r²SCAN DFPT permittivity and Born charges with their ground state (6 atoms, 288 k-points, further k-points of its own for the field's response): 52 s on 16 vCPUs (AMD EPYC).", "Our DFT code, RPA@r²SCAN dielectric matrix at one q-point with its ground state (6 atoms, 4 k-points, 1,341 empty bands, 150 eV screening cutoff): 24 s on 16 vCPUs (AMD EPYC).", "Our DFT code, DD-RSH-CAM single point (6 atoms, 108 k-points): 51 s on 16 vCPUs (AMD EPYC).", "Our DFT code, DD-RSH-CAM's screened stand-in single point with band energies (6 atoms, 108 k-points, bands at 6 k-points): 1.9 min on 16 vCPUs (AMD EPYC).", "Our DFT code, r²SCAN single point, 2 runs (6 atoms): 5 s (60 k-points) and 12 s (288 k-points) on 4 vCPUs (AMD EPYC).", "Our DFT code, r²SCAN single point with band energies (6 atoms, 162 k-points, bands at 235 k-points): 8 s on 16 vCPUs (AMD EPYC).", "Our DFT code, r²SCAN single point with band energies, 3 runs (6 atoms): from 8 s (162 k-points, bands at 15 k-points) to 12 s (162 k-points, bands at 50 k-points) on 4 vCPUs (AMD EPYC), summing to 30 s.", "Our DFT code, HSE06 single point with band energies (6 atoms, 108 k-points, bands at 6 k-points): 99 s on 16 vCPUs (AMD EPYC).", "Our DFT code, r²SCAN DFPT Γ-point phonons, permittivity and Born charges with their ground state (6 atoms, 288 k-points, further k-points of its own for the field's response): 87 s on 16 vCPUs (AMD EPYC).", "pydefect, finite-size charge corrections, 15 runs: 2 to 3 s each on 4 vCPUs (AMD EPYC), summing to 41 s.", "Its runs, timed or not, include those on the perfect crystal, and the semilocal search for the defect's structures."]}}